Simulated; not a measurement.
{"formula": "ZnS", "space_group": "P6_3mc", "property": "band gap under pressure", "method": {"name": "r²SCAN, from cells of slightly less and more volume with the shape and atoms relaxed, at 0 K", "program": "dft", "known_error": "In our tests of r²SCAN on nine mostly stiff crystals without moments, the gap's dE/d ln V was on average 1.0 eV from the measured one and its dE/dP 7 meV per GPa, though a soft crystal's error per GPa can be many times that."}, "notes": ["The remaining notes are on the crystal's structure and ground state.", "The gap in r²SCAN is typically 20 to 30% too narrow, by our tests."], "structure": {"cell": {"a": 3.811, "c": 49.799}, "sites": [["Zn", "2a", 0, 0, 0], ["Zn", "2a", 0, 0, 0.1252], ["Zn", "2a", 0, 0, 0.3126], ["Zn", "2b", "1/3", "2/3", 0.0626], ["Zn", "2b", "1/3", "2/3", 0.2501], ["Zn", "2b", "1/3", "2/3", 0.4375], ["Zn", "2b", "1/3", "2/3", 0.6876], ["Zn", "2b", "1/3", "2/3", 0.875], ["S", "2a", 0, 0, 0.0469], ["S", "2a", 0, 0, 0.172], ["S", "2a", 0, 0, 0.3594], ["S", "2b", "1/3", "2/3", 0.1095], ["S", "2b", "1/3", "2/3", 0.297], ["S", "2b", "1/3", "2/3", 0.4844], ["S", "2b", "1/3", "2/3", 0.7345], ["S", "2b", "1/3", "2/3", 0.9219]], "relaxed_in": "r²SCAN", "starting_structure": "a measured one from the Crystallography Open Database"}, "values": {"gap_slope_with_pressure_meV_per_GPa": 58.4, "gap_slope_with_log_volume_eV": -4.59, "least_direct_gap_slope_with_log_volume_eV": -4.59, "hydrostatic_bulk_modulus_GPa": 78.6}, "measured": ["Measured on ZnS (zincblende, F-43m): bulk modulus 76.37 GPa.", "Measured on ZnS (zincblende, F-43m): bulk modulus 76.9 GPa (experimental value quoted from literature).", "Measured on ZnS (F-43m): bulk modulus 77.1 GPa.", "Measured on ZnS (phase not stated): pressure slope of the gap 57 meV/GPa.", "Measured on ZnS (phase not stated): pressure slope of the gap 63 meV/GPa (direct gap E0).", "Measured on ZnS (zinc-blende, F-43m): pressure slope of the gap 67.2 meV/GPa (298 K, direct gap, linear coefficient of quadratic fit, optical absorption)."], "ground_state": {"method": "r²SCAN", "program": "dft", "energy_above_hull_meV_per_atom": 0, "band_gap_eV": 2.71, "magnetic_order": "none"}, "notes_on_the_results": {"notes": ["With 2% less and more volume (steps of 0.02 in ln V), and the shape and atoms relaxed, the pressure changes by +1.64 and −1.50 GPa, which is a bulk modulus of 78.6 GPa. Each 1% of volume changes a by 0.34% and c by 0.32%.", "The r²SCAN gap changes by +92 meV when squeezed and by −91 meV when stretched, so dE/d ln V is −4.59 eV and dE/dP is 58.4 meV per GPa.", "The gap stays direct, so the least direct gap has nearly the same slope."]}, "run_times": {"this_property": ["r²SCAN relaxation in a fixed cell, 5 runs (32 atoms, 100 k-points): from 20 s (1 step) to 37 s (4 steps) on 16 vCPUs (AMD EPYC), summing to 2.3 min.", "r²SCAN single point with band energies, 3 runs (32 atoms, 36 k-points, bands at 19 k-points): 11 to 19 s each on 16 vCPUs (AMD EPYC), summing to 47 s.", "Together these used 49 vCPU-minutes."]}}